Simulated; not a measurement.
{"formula": "BaSr2V2O8", "space_group": "R-3m", "property": "spin–orbit splittings at the band edges", "method": {"name": "r²SCAN with spin–orbit coupling", "program": "dft", "known_error": "In our tests on 11 semiconductors with no atom heavier than tellurium, r²SCAN's split-off energies were typically 5% under the measured ones (in Carrier and Wei, arXiv:cond-mat/0403409), while its gaps are usually too narrow, and its spin splittings have had only one test against measurement (Sakano et al., arXiv:1205.3005)."}, "notes": ["The bands, and so the gap, were made self-consistent with spin–orbit coupling, with no atom moved.", "The crystal has an inversion, which with time reversal keeps every level twofold, so no band's spins are split.", "Coordinates of k are in the reciprocal axes of the conventional cell.", "The remaining notes are on the crystal's structure and ground state.", "In our tests on thirteen oxides of pentavalent V, the gap in r²SCAN was from 13% narrower than the measured one to 30% wider, and more often wider."], "values": {"r²SCAN_gap_without_the_coupling_eV": 4.12, "r²SCAN_gap_with_the_coupling_eV": 4.11, "valence_top_at": "zone-boundary point k = (0, 0, 1.5)", "conduction_bottom_at": "zone-boundary point k = (0.5, 0, 0.5)", "valence_spin_splitting_meV": 0, "valence_spin_splitting_coefficient_α_eV_Å": 0, "conduction_spin_splitting_meV": 0, "conduction_spin_splitting_coefficient_α_eV_Å": 0}, "structure": {"cell": {"a": 5.651, "c": 20.487}, "sites": [["Ba", "3a", 0, 0, 0], ["Sr", "6c", 0, 0, 0.2036], ["V", "6c", 0, 0, 0.4091], ["O", "6c", 0, 0, 0.3258], ["O", "18h", 0.164, 0.836, 0.562]], "relaxed_in": "r²SCAN", "starting_structure": "a calculated one, made by putting other elements into a structure from the Materials Project or the Crystallography Open Database and relaxing it with the learned potential PET-OMat"}, "ground_state": {"method": "r²SCAN", "program": "dft", "energy_above_hull_meV_per_atom": 0, "magnetic_order": "none"}, "notes_on_the_results": {"notes": ["Without the coupling, neither edge is a threefold level that lies clear of the other bands, so no split-off energy is given."]}, "run_times": {"this_property": ["r²SCAN+SOC single point with band energies (13 atoms, 4×4×4 k-mesh, with a search for the band edges over many further k-points): 10 s on 16 vCPUs (AMD EPYC)."]}}